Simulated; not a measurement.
{"formula": "Rb2NaHoF6", "space_group": "I4/m", "property": "Seebeck coefficient against doping and temperature", "of": {"carriers": "electrons"}, "method": {"name": "Boltzmann equation at a constant relaxation time, on r²SCAN's bands with spin–orbit coupling", "program": "VASP 6.6.1 and BoltzTraP2 26.3.1", "known_error": "In our only tests with gaps over 1 eV in r²SCAN, on three oxides and TiCoSb, whose gaps reach 2.2 eV, it fell short of all 14 measured coefficients, typically by a third."}, "notes": ["The bands are VASP's, with its own PAW files, since our DFT code can't give spin–orbit coupling with the PAW files that we made to hold 4f in the core. So their gap without the coupling can differ from the ground state's.", "BoltzTraP2 interpolated the bands from 84 k-points that symmetry leaves distinct, and misses further points near the edges by about 1 meV.", "Each mass is that of one parabolic band with as many electrons and the same conductivity or Seebeck coefficient.", "The values without an axis are for grains of all orientations side by side.", "While one sign of carrier conducts, the coefficient depends on how the relaxation time changes with energy, and not on its length. The second set of values has scattering in proportion to the density of states, which in doped crystals missed measurements by more, nearly always falling short, and sometimes had the wrong sign.", "The highest power factor is sought among the dopings of 10¹⁷ to 10²¹ per cm³ that give the coefficient the carriers' own sign, and leave the Fermi level within 0.5 eV of the gap.", "Doping only moves the Fermi level in the static crystal's bands, which is crude at 10²¹ per cm³. Phonon drag and polarons are left out, and whether the crystal can be so doped or so heated isn't calculated.", "The remaining notes are on the crystal's structure and ground state.", "Ho is calculated as trivalent, with its 4f electrons held in the core, so their moment and levels are left out. Its PAW file is pslibrary's, regenerated with an added f projector that was set by agreement with VASP.", "The gap in r²SCAN is usually too narrow, but the 4f levels that are left out, above all Pr's and Tb's, can really lie inside a wide gap, and make the real one narrower still."], "caution": "Some of these results are doubtful; see the notes after them.", "structure": {"cell": {"a": 6.21, "c": 8.842}, "sites": [["Rb", "4d", 0, 0.5, 0.25], ["Na", "2a", 0, 0, 0], ["Ho", "2b", 0, 0, 0.5], ["F", "4e", 0, 0, 0.2569], ["F", "8h", 0.2311, 0.2824, 0]], "relaxed_in": "r²SCAN", "starting_structure": "a calculated one from the Materials Project"}, "values": {"net_doping_per_cm3": [1e+18, 1e+19, 1e+20, 1e+21], "seebeck_coefficient_microvolt_per_K": {"300 K": [-406, -215, -69, null], "600 K": [-495, -300, -125, null], "900 K": [-548, -351, -167, null]}, "seebeck_coefficient_with_scattering_by_density_of_states_microvolt_per_K": {"300 K": [-357, -173, -46, null], "600 K": [-448, -255, -91, null], "900 K": [-501, -305, -127, null]}, "seebeck_coefficient_by_axis_microvolt_per_K": {"a": {"300 K": [-406, -215, -69, null], "600 K": [-496, -300, -125, null], "900 K": [-548, -352, -167, null]}, "c": {"300 K": [-406, -215, -69, null], "600 K": [-495, -300, -125, null], "900 K": [-548, -351, -167, null]}}, "conductivity_over_relaxation_time_1e18_per_ohm_m_s": {"300 K": [0.055, 0.55, 5.4, null], "600 K": [0.054, 0.54, 5.3, null], "900 K": [0.053, 0.53, 5.3, null]}, "conductivity_over_relaxation_time_by_axis_1e18_per_ohm_m_s": {"a": {"300 K": [0.056, 0.56, 5.4, null], "600 K": [0.055, 0.55, 5.4, null], "900 K": [0.054, 0.54, 5.3, null]}, "c": {"300 K": [0.054, 0.54, 5.3, null], "600 K": [0.053, 0.53, 5.2, null], "900 K": [0.053, 0.52, 5.2, null]}}, "fermi_level_above_the_conduction_band_bottom_eV": {"300 K": [-0.06, 0.01, 0.15, null], "600 K": [-0.17, -0.04, 0.13, null], "900 K": [-0.3, -0.12, 0.11, null]}, "conductivity_mass_in_electron_masses": {"300 K": [0.51, 0.51, 0.52, null], "600 K": [0.52, 0.52, 0.53, null], "900 K": [0.53, 0.53, 0.54, null]}, "seebeck_mass_in_electron_masses": {"300 K": [0.51, 0.51, 0.51, null], "600 K": [0.51, 0.51, 0.51, null], "900 K": [0.51, 0.51, 0.51, null]}, "highest_power_factor_over_relaxation_time_1e10_W_per_m_K2_s": {"300 K": 3.0, "600 K": 8.3, "900 K": 15}, "doping_at_that_power_factor_per_cm3": {"300 K": 3e+19, "600 K": 9e+19, "900 K": 2e+20}, "seebeck_coefficient_at_that_power_factor_microvolt_per_K": {"300 K": -129, "600 K": -132, "900 K": -135}, "gap_of_these_bands_eV": 7.64}, "ground_state": {"method": "r²SCAN", "program": "our DFT code", "energy_above_hull_meV_per_atom": 0, "magnetic_order_without_4f_moments": "none"}, "notes_on_the_results": {"notes": ["The bands have a gap of 7.64 eV, against a gap of 7.64 eV without spin–orbit coupling. The 4f electrons of Ho are held in the core. That leaves out their moments, which would scatter the carriers, and their levels, which may lie in the gap and trap them.", "Within 0.3 eV of their bottom, the conduction bands have minima at Γ (one valley).", "A null Seebeck coefficient at one doping is where the Fermi level would lie over 0.5 eV beyond the gap, which wasn't calculated."]}, "run_times": {"this_property": ["VASP, r²SCAN single point, 2 runs (10 atoms): 2.0 min (3×3×3 k-mesh, light settings) and 4.8 min (5×5×5 k-mesh) on 4 vCPUs (AMD EPYC).", "VASP, r²SCAN single point with band energies (10 atoms, 4×4×4 k-mesh, bands at 89 k-points): 3.5 min on 16 vCPUs (AMD EPYC).", "VASP, r²SCAN+SOC single point with band energies, 3 runs (10 atoms, 4×4×4 k-mesh): from 19 min (bands at 24 k-points) to 24 min (bands at 56 k-points) on 16 vCPUs (AMD EPYC), summing to 65 min.", "BoltzTraP2, band interpolation and Boltzmann transport (10 atoms, 16 bands, 84 irreducible k-points): 8 s on 4 vCPUs (Intel Xeon).", "BoltzTraP2, band interpolation and search for valleys (10 atoms, 16 bands, 84 irreducible k-points): 2 s on 4 vCPUs (Intel Xeon).", "Together these used 19 vCPU-hours."]}}